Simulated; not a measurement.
{"formula": "LaSc2Mg", "space_group": "P4mm", "property": "Bader charges", "method": {"name": "r²SCAN, with Bader's analysis of the density", "program": "our DFT code", "known_error": "In our tests on over 100 crystals, our DFT code's and VASP's mean charges of an element differed by 0.01 e in the median, and by about 0.3 e at most, in perchlorates, where our DFT code's match a calculation with all the electrons."}, "notes": ["A Bader charge is not an oxidation state: in a salt it's usually smaller, and in an alloy it also counts how the atoms share the space.", "Our own script averages the atoms' charges, and gives any maximum of the density on a bond between two like atoms of a non-metal or metalloid to those atoms.", "Electrons between the atoms, as in an electride, count as an atom's unless the density has a maximum there.", "The remaining notes are on the crystal's structure and ground state.", "r²SCAN can give a metal moments that are too large, or that the real one lacks, and can choose the wrong order."], "caution": "Some of these results are doubtful; see the notes after them.", "values": {"mean_charges_e": {"La": 0.13, "Sc": null, "Mg": -0.5}, "mean_basin_volumes_Å3": {"La": 34.0, "Sc": 22.9, "Mg": 27.6}, "electrons_outside_the_atoms_per_formula_unit": null}, "structure": {"cell": {"a": 3.439, "c": 9.383}, "sites": [["La", "1a", 0, 0, 0], ["Sc", "1a", 0, 0, 0.4919], ["Sc", "1b", 0.5, 0.5, 0.717], ["Mg", "1b", 0.5, 0.5, 0.2702]], "relaxed_in": "r²SCAN", "starting_structure": "a calculated one from the Alexandria database"}, "ground_state": {"method": "r²SCAN", "program": "our DFT code", "energy_above_hull_meV_per_atom": 72, "magnetic_order": "ferromagnetic", "kind_of_order_is_decided_in_this_method": false}, "notes_on_the_results": {"notes": ["The density has maxima away from the nuclei, whose 0.42 electrons per formula unit belong to no atom.", "Some are so faint that a small change of the density could remove them. Sc has +0.40 e with them and about +0.18 without, so its charge is not settled.", "The basins leave out 3% of the cell, where the density is under 0.001 electrons per bohr³ or belongs to no atom.", "The remaining notes are on the crystal's structure and ground state.", "The magnetic order is undecided, since the lowest states are too close to rank with confidence."]}, "run_times": {"this_property": ["Our DFT code, r²SCAN single point with Bader charges (4 atoms, 1,936 k-points, spin-polarised): 82 s on 4 vCPUs (AMD EPYC)."]}}